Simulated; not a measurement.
{"property": "XPS core-level shifts at a defect", "host": "fluorite CaF₂", "formula": "CaF2", "space_group": "Fm-3m", "defect": "Na on a site of Ca next to a vacancy of F", "symbol": "Na_Ca–v_F(0)", "charge": 0, "series": ["Core-level shifts of Na in fluorite CaF₂", "Core-level shifts of the host's atoms around a guest on a site of Ca next to a vacancy of F in fluorite CaF₂"], "method": "Every value is calculated by DFT, and not measured, in the plane-wave PAW program VASP 6.6.1. The cell has 120 sites, on a lattice from r²SCAN in our DFT code, with one mean-value k-point, a cutoff of 410 eV, a finer grid for the density than usual and the PAW files Ca_sv, F and Na_pv. The start is the lowest state of this charge in an earlier search of many sites, shapes and spins, in r²SCAN and HSE06. Its relaxation is in the meta-GGA r²SCAN, as a closed shell. That state's bonds, charges and core levels are used to choose at most three atoms, within 5.5 Å of the defect. On that structure, r²SCAN, the screened hybrid HSE06 and the GGA PBEsol give each one's binding energy as the difference of two total energies (ΔSCF), without and with a whole core hole. Its electron leaves the cell, the valence electrons relax, and the atoms and the other core electrons are held. The hole has no spin, and there is no spin–orbit coupling. Such an energy holds a constant of the PAW file, so only its shift is given, from a reference in the same supercell. Our own code aligns each cell with the perfect one by its far atoms' core levels, and takes out the potential of a charged defect's images, as Kumagai and Oba's point charges (Phys. Rev. B 89, 195205) in the crystal's calculated static permittivity. Bader charges are from critic2, with the smooth valence density summed in the whole density's basins, so they can differ from all-electron ones. The warm-ups start from neutral atoms' density, which in a charged cell draws a harmless warning from VASP's mixer (BRMIX).", "definitions": "A positive shift is to a higher binding energy. It's that between two peaks of one sample, with one Fermi level, in the limit of few defects. A defect that moves the Fermi level also moves all the peaks together, which isn't counted. A charged defect's own potential is counted, with no screening by free carriers or by a nearby defect of the other sign. The initial-state part is from the Kohn–Sham core level in the ground state, and the screening part is the rest, which is negative where the electrons screen the hole better than at the reference. The final state is the one that an SCF with a closed shell reached, and there are no satellites, widths or intensities. Few atoms lie beside a dilute defect, so a shift doesn't show that its peak could be seen. A small v is a vacancy.", "lab_check": "This method missed its lab check, whose mark was a mean miss of 25%. On 36 shifts of a host's atom with one or two known bonds changed, r²SCAN's mean miss was 0.63 eV, or 56% of the measured shifts' mean size (59% in HSE06 and 52% in PBEsol). Of the 34 that were measured at 0.3 eV or more, it gave 33 the right sign and 1 almost no shift, but it gave the smaller shift of Si–H in silicon the wrong sign. All are lines of O, C, Si, Ge or As, so no metal's line was checked, and none was measured at a lone defect in a bulk crystal. They are of the same bond at a surface, at an interface or in a film, where its strain, screening and charge differ. Our shift was too large in 13 of the 14 where our defect was charged (mostly O–H), and too small in 15 of the 22 where it was neutral. On 6 shifts between two forms of a guest, mostly in heavily doped or implanted samples, r²SCAN's mean miss was 2.55 eV (89%), with every sign right. Most of that miss is from two shifts in SiO₂ between forms of opposite charge, which it made about 2.5 times too large.", "known_error": "In our tests in r²SCAN, a cell about twice as large moved 35 shifts at 16 charged defects by a mean 0.02 eV (1.5% of their mean size) and at most 0.08, and 12 shifts at 6 neutral ones by a mean 0.04 eV (6%) and at most 0.15, at a deep defect in silicon. A cutoff of 600 eV with harder PAW files for the light elements moved 20 shifts by a mean 0.01 eV (0.7%). Like atoms' core levels in the perfect cells differ by up to 0.04 eV, and mostly by under 0.01, so a shift of under 0.1 eV means little. Searching 61 defects again, with three times the random moves, found a lower state at 7 of their 183 stable charges (4%).", "lines": [{"line": "Na 1s", "atom": "Na1", "which": "the defect's own Na", "neighbours_in_r²SCAN": "7 F at 2.28 to 2.40 Å", "Bader_charge_in_r²SCAN_e": 0.9, "against": "the line of Na_Ca(-1) in the same crystal", "shift_eV": {"r²SCAN": 0.47, "HSE06": 0.48, "PBEsol": 0.47}, "agreement_between_methods": "The three methods agree on the sign. They span 0.01 eV, or 2% of their mean size.", "parts_in_r²SCAN_eV": {"initial_state": 0.5, "screening": -0.03}, "alignment_and_images_included_in_r²SCAN_eV": 0.45, "reference_sites_in_r²SCAN": [{"neighbours": "8 F at 2.42 to 2.43 Å", "Bader_charge_e": 0.91}]}, {"line": "F 1s", "atom": "F2", "which": "the F whose bonds the defect changes most, or one of several such, which is on or near a site of its own, 2.3 Å from the nearest part of the defect", "neighbours_in_r²SCAN": "1 Na at 2.28 Å and 3 Ca at 2.30 Å", "Bader_charge_in_r²SCAN_e": -0.84, "against": "the line of F in the perfect crystal", "shift_eV": {"r²SCAN": -0.4, "HSE06": -0.42, "PBEsol": -0.37}, "agreement_between_methods": "The three methods agree on the sign. They span 0.05 eV, or 13% of their mean size.", "parts_in_r²SCAN_eV": {"initial_state": -0.47, "screening": 0.07}, "alignment_and_images_included_in_r²SCAN_eV": -0.09, "reference_sites_in_r²SCAN": [{"neighbours": "4 Ca at 2.35 Å", "Bader_charge_e": -0.85}]}, {"line": "Ca 2p", "atom": "Ca12", "which": "the Ca whose bonds the defect changes most, or one of several such, which is on or near a site of its own, 2.5 Å from the nearest part of the defect", "neighbours_in_r²SCAN": "7 F at 2.27 to 2.33 Å", "Bader_charge_in_r²SCAN_e": 1.68, "against": "the line of Ca in the perfect crystal", "shift_eV": {"r²SCAN": -0.01, "HSE06": 0.0, "PBEsol": -0.01}, "agreement_between_methods": "The three methods agree that it's within 0.1 eV of zero. They span 0.01 eV.", "parts_in_r²SCAN_eV": {"initial_state": -0.01, "screening": 0.0}, "alignment_and_images_included_in_r²SCAN_eV": -0.09, "reference_sites_in_r²SCAN": [{"neighbours": "8 F at 2.35 Å", "Bader_charge_e": 1.69}]}], "structure_in_r²SCAN": {"shape": "One Na lies on an 8-fold site of Ca, with 7 F at 2.28 to 2.40 Å. A 4-fold site of F is empty, 2.55 Å from the Na.", "largest_force_eV_per_Å": 0.03, "nearest_and_most_shifted_atoms": {"columns": "atom, x, y and z (Å from the defect's middle), Bader charge (e), and initial-state shift (eV; Ca 2p, F 1s and Na 1s) from its own site in the perfect crystal, or for one of the defect's own atoms from its reference", "rows": ["Na1 -0.734 0.735 -0.737 +0.90 +0.50", "F2 -2.055 2.059 -2.051 -0.84 -0.47", "F3 0.750 2.029 -2.028 -0.84 -0.46", "F4 -2.032 2.025 0.746 -0.84 -0.45", "F5 -2.024 -0.750 -2.048 -0.84 -0.44", "F6 0.767 1.839 0.765 -0.85 -0.26", "F7 0.765 -0.773 -1.844 -0.85 -0.26", "F8 -1.841 -0.770 0.765 -0.85 -0.24", "F9 0.736 -0.735 3.200 -0.85 +0.26", "F10 0.733 -3.208 0.735 -0.85 +0.27", "F11 3.208 -0.727 0.733 -0.85 +0.28", "Ca12 -0.745 -2.176 2.173 +1.68 -0.01", "Ca13 2.171 -2.175 -0.746 +1.68 +0.00", "Ca14 2.175 0.748 2.173 +1.68 +0.00", "Ca15 -3.328 0.643 -3.338 +1.69 -0.17", "Ca16 -0.632 3.335 -3.332 +1.69 -0.19"]}, "references": {"Na_Ca(-1)": "One Na lies on an 8-fold site of Ca, with 8 F at 2.42 to 2.43 Å."}, "primitive_cell_Å": ["2.7193 -2.7193 0.0000", "-2.7193 0.0000 -2.7193", "2.7193 2.7193 0.0000"], "supercell_matrix": [[-4, -3, -1], [-2, 2, 1], [-2, -3, -4]], "nearest_image_Å": 12.8}, "run_times": ["r²SCAN relaxation in VASP, with core levels and a triplet's single point, 2 runs (119 to 120 atoms): 802 to 1,519 s each on 16 vCPUs (AMD EPYC, Intel Xeon).", "r²SCAN relaxation of the perfect cell in VASP, with core levels (120 atoms): 323 s on 16 vCPUs (Intel Xeon).", "r²SCAN single point in VASP, and its Bader charges in critic2, 3 runs (119 to 120 atoms): 353 to 451 s each on 16 vCPUs (Intel Xeon).", "r²SCAN single points without a core hole and with each, in VASP, from a semilocal warm-up, 4 runs (119 to 120 atoms): 363 to 905 s each on 16 vCPUs (AMD EPYC, Intel Xeon).", "HSE06 single point without a core hole, in VASP, from a semilocal warm-up, 3 runs (119 to 120 atoms): 789 to 1,073 s each on 16 vCPUs (AMD EPYC).", "HSE06 single point with a core hole, in VASP, from a semilocal warm-up, 6 runs (119 to 120 atoms): 623 to 1,264 s each on 16 vCPUs (AMD EPYC, Intel Xeon).", "PBEsol single points without a core hole and with each, in VASP, from a semilocal warm-up, 4 runs (119 to 120 atoms): 136 to 450 s each on 16 vCPUs (AMD EPYC, Intel Xeon).", "PBEsol single point without a core hole, in VASP, from a semilocal warm-up (120 atoms): 75 s on 16 vCPUs (AMD EPYC)."]}